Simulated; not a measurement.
{"formula": "CaCrO4", "space_group": "I4_1/amd", "property": "infrared spectrum", "method": {"name": "r²SCAN, from the harmonic vibrations at Γ and the Born charges", "program": "dft", "known_error": "In our tests of r²SCAN on 200 measured infrared and Raman lines of 41 crystals, half of the frequencies were within 1.6% and nine in ten within 7%, soft ones worst, but no intensity was compared with a measurement."}, "notes": ["By symmetry, the optical modes are 2A1g + 4B1g + B2g + 5Eg, seen in Raman spectra alone; 3A2u + 4Eu, seen in infrared spectra alone; and A1u + A2g + B1u + 2B2u, seen in neither.", "The lines are at their harmonic, transverse frequencies. Stability away from Γ wasn't calculated. Intensities are areas, averaged over directions and for a mole of the formula as it's written. A relative one has the largest as 100, and is null where symmetry forbids the line. Brackets give the direction of the field that is absorbed. Only the main shares of the kinetic energy are given. A line with no motion named may still stretch bonds.", "The remaining notes are on the crystal's structure and ground state.", "In a chromate or an alkali metal's vanadate, the gap in r²SCAN can be too wide, as four were by 15 to 23% in our tests."], "structure": {"origin_choice": 2, "cell": {"a": 7.23, "c": 6.254}, "sites": [["Ca", "4a", 0, 0.75, 0.125], ["Cr", "4b", 0, 0.25, 0.375], ["O", "16h", 0, 0.0702, 0.2154]], "relaxed_in": "r²SCAN", "starting_structure": "a measured one from the Crystallography Open Database"}, "values": {"infrared_active_lines": 7, "strongest_line_cm-1": 904, "its_intensity_km_per_mol": 1850, "total_intensity_km_per_mol": 3742, "highest_polar_longitudinal_frequency_cm-1": 1025, "lines": [{"frequency_cm-1": 59, "symmetry": "B1u", "relative_intensity": null, "raman_active": false, "kinetic_energy": "O 100%", "motion": "turns CrO₄ groups"}, {"frequency_cm-1": 115, "symmetry": "Eg", "relative_intensity": null, "raman_active": true, "kinetic_energy": "O 60%, Cr 32%", "motion": "shifts CrO₄ groups"}, {"frequency_cm-1": 153, "symmetry": "A2g", "relative_intensity": null, "raman_active": false, "kinetic_energy": "O 100%", "motion": "turns CrO₄ groups"}, {"frequency_cm-1": 154, "symmetry": "Eg", "relative_intensity": null, "raman_active": true, "kinetic_energy": "O 60%, Ca 34%", "motion": "turns CrO₄ groups"}, {"frequency_cm-1": 154, "symmetry": "B1g", "relative_intensity": null, "raman_active": true, "kinetic_energy": "Ca 36%, Cr 32%, O 32%", "motion": "shifts CrO₄ groups"}, {"frequency_cm-1": 181, "symmetry": "Eu (⊥ c)", "relative_intensity": 11, "raman_active": false, "kinetic_energy": "O 59%, Ca 34%"}, {"frequency_cm-1": 235, "symmetry": "A2u (∥ c)", "relative_intensity": 27, "raman_active": false, "kinetic_energy": "Ca 71%, O 24%"}, {"frequency_cm-1": 236, "symmetry": "Eg", "relative_intensity": null, "raman_active": true, "kinetic_energy": "Ca 58%, O 30%"}, {"frequency_cm-1": 238, "symmetry": "B1g", "relative_intensity": null, "raman_active": true, "kinetic_energy": "Ca 64%, O 23%"}, {"frequency_cm-1": 248, "symmetry": "Eu (⊥ c)", "relative_intensity": 13, "raman_active": false, "kinetic_energy": "O 54%, Ca 41%"}, {"frequency_cm-1": 316, "symmetry": "B2g", "relative_intensity": null, "raman_active": true, "kinetic_energy": "O 100%", "motion": "bends CrO₄ groups"}, {"frequency_cm-1": 356, "symmetry": "Eu (⊥ c)", "relative_intensity": 0, "raman_active": false, "kinetic_energy": "O 79%, Cr 21%", "motion": "bends CrO₄ groups"}, {"frequency_cm-1": 357, "symmetry": "A1u", "relative_intensity": null, "raman_active": false, "kinetic_energy": "O 100%", "motion": "bends CrO₄ groups"}, {"frequency_cm-1": 389, "symmetry": "A1g", "relative_intensity": null, "raman_active": true, "kinetic_energy": "O 100%", "motion": "bends CrO₄ groups"}, {"frequency_cm-1": 397, "symmetry": "Eg", "relative_intensity": null, "raman_active": true, "kinetic_energy": "O 82%, Cr 18%", "motion": "bends CrO₄ groups"}, {"frequency_cm-1": 426, "symmetry": "B2u", "relative_intensity": null, "raman_active": false, "kinetic_energy": "O 100%", "motion": "bends CrO₄ groups"}, {"frequency_cm-1": 448, "symmetry": "A2u (∥ c)", "relative_intensity": 0, "raman_active": false, "kinetic_energy": "O 72%, Cr 26%", "motion": "bends CrO₄ groups"}, {"frequency_cm-1": 479, "symmetry": "B1g", "relative_intensity": null, "raman_active": true, "kinetic_energy": "O 80%, Cr 20%", "motion": "bends CrO₄ groups"}, {"frequency_cm-1": 904, "symmetry": "Eu (⊥ c)", "relative_intensity": 100, "raman_active": false, "kinetic_energy": "O 68%, Cr 32%", "motion": "stretches Cr–O antisymmetrically"}, {"frequency_cm-1": 916, "symmetry": "B1g", "relative_intensity": null, "raman_active": true, "kinetic_energy": "O 65%, Cr 34%", "motion": "stretches Cr–O antisymmetrically"}, {"frequency_cm-1": 930, "symmetry": "B2u", "relative_intensity": null, "raman_active": false, "kinetic_energy": "O 100%", "motion": "stretches Cr–O symmetrically"}, {"frequency_cm-1": 936, "symmetry": "A2u (∥ c)", "relative_intensity": 51, "raman_active": false, "kinetic_energy": "O 63%, Cr 37%", "motion": "stretches Cr–O antisymmetrically"}, {"frequency_cm-1": 938, "symmetry": "A1g", "relative_intensity": null, "raman_active": true, "kinetic_energy": "O 100%", "motion": "stretches Cr–O symmetrically"}, {"frequency_cm-1": 944, "symmetry": "Eg", "relative_intensity": null, "raman_active": true, "kinetic_energy": "O 68%, Cr 32%", "motion": "stretches Cr–O antisymmetrically"}]}, "ground_state": {"method": "r²SCAN", "program": "dft", "energy_above_hull_meV_per_atom": 0, "magnetic_order": "none"}, "notes_on_the_results": {"notes": ["The Born charges, as means over directions and each element's atoms, are 2.88 for Ca, 3.16 for Cr and −1.51 for O."]}, "run_times": {"this_property": ["r²SCAN DFPT Γ-point phonons, permittivity and Born charges with their ground state (12 atoms, 5×5×5 k-mesh, 5×5×5 k-mesh for the density and further k-points of its own for the field's response): 21 s on 16 vCPUs (AMD EPYC)."]}}